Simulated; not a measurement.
{"fragment": "MoF5", "formula": "MoF5", "face": "Mo₃Si(110)", "about": "Part of a network of reactions for the thermal atomic layer deposition of Mo3Si on itself. The slab was cut from the crystal at rev-vdW-DF2's lattice (a = 4.891 Å), and is 6.7 Å thick, with its lowest 44% of atoms held and Si outermost. In rev-vdW-DF2 it had the lowest surface energy of 15 endings of 5 low-index faces that aren't polar, each in its smallest cell, at chemical potentials midway between those of the film's equilibria with its two neighbouring solids. In rev-vdW-DF2's tests of this slab with Cl, CO and an adatom, a finer k-mesh than the energies' moved an energy of adsorption by up to 0.008 eV (0.5%), a wider cell (where the site was the same) by 0.005 eV (0.3%), and more held layers by 0.05 eV (3.1%), where the percentages are of those energies' mean size.", "method": "Plane-wave PAW DFT. rev-vdW-DF2 made the structures and vibrations, from starts that learned potentials proposed, and r²SCAN+rVV10, optB88-vdW and RPBE are single points on those structures. optB88-vdW is close kin to rev-vdW-DF2, so their agreement shows little, and RPBE has no dispersion, so it binds large fragments too weakly. A star marks what is adsorbed. Each fragment is alone in its cell on a clean face, where a film that grows is crowded and rough. Energies are electronic, with no zero-point energy unless they say so. The slab is Mo48Si24, with its lowest 32 atoms held, in a cell of 1.35 nm² by 22.5 Å, with a dipole correction. Its k-mesh is 2×2 shifted for structures and 3×3 shifted for energies, which are extrapolated from a Gaussian smearing of 0.2 eV. Each energy had a search for lower electronic states. rev-vdW-DF2's also tested for a magnet, and the other methods have spin only where it found one. Free molecules and solids were relaxed in rev-vdW-DF2 too, in cells and meshes of their own, and each method has one cutoff for them and the slab. Atoms count as bonded within 1.22 times the sum of their covalent radii plus 0.1 Å, and hollows of different stacking aren't told apart. Wavenumbers are with the slab held still, so by the reduced mass the stretch of a bond to one of its atoms is too low, by up to about half where that atom is much the lighter.", "search": "The learned potential PET-MAD relaxed 112 starts, which were made by bringing the free molecule down onto the face, and as that could put its centre on the slab, 72 more that were docked. It then tried 96 changes to the lowest. Another learned potential relaxed 144 more starts. DFT relaxed 4 of the proposed structures.", "known_errors": ["Against 9 binding energies of H, O and small molecules on Ru, Rh and Ir, derived from measurements, the mean absolute error was 0.33 eV (29% of the mean size) in rev-vdW-DF2, 0.49 (43%) in r²SCAN+rVV10, 0.33 (29%) in optB88-vdW and 0.29 (25%) in RPBE. In rev-vdW-DF2, all of them were too strong. RPBE's error is mostly that of NH₃ and two alkanes, which it binds too weakly or not at all. In rev-vdW-DF2, 7 differences between them of over 0.2 eV (0.61 on average) were 25% off, and 100% had the right sign. So rev-vdW-DF2 missed our pass mark (0.2 eV and 25%, with differences under 50% off and 85% right in sign). Trends between faces are barely tested. No measured case had a halogen, a precursor or a large ligand, or was on Mo or a compound.", "In all 26 whole reactions that were checked against tabulated enthalpies (of metal halides, carbonyls and RuO₄), all four methods put the way from the gaseous precursor to the film too far uphill, by a mean 1.6 to 1.9 eV a molecule (47% to 57% of the mean size). Their spread doesn't show this error, and how it's shared among the steps is unknown.", "A random 75 early fragments were searched again, about three times as hard and from another seed. In rev-vdW-DF2 that found a state over 0.1 eV lower (3% of a mean formation energy) in 6 of them, by at most 0.8 eV. The larger ones among them had had about 50 to 65 starts on PET-MAD, where later ones have 112."], "first_starts_that_became_something_else_on_PET-MAD": {"MoF4* + F*": 2}, "adsorption_energy_eV": {"reaction": "MoF5(g) → MoF5*", "unpaired_electrons_in_the_gas": 1, "rev-vdW-DF2": -2.89, "r²SCAN+rVV10": -3.13, "optB88-vdW": -2.91, "RPBE": -1.48, "range": "1.65 eV, 63% of their mean size (0.24 eV without RPBE)", "signs": "agree"}, "formation_energy_eV": {"reaction": "Mo(solid) + 5 HF(g) → MoF5* + 2.5 H2(g)", "rev-vdW-DF2": -3.51, "r²SCAN+rVV10": -3.98, "optB88-vdW": -3.94, "RPBE": -2.15, "range": "1.83 eV, 54% of their mean size (0.47 eV without RPBE)", "signs": "agree"}, "desorption": {"about": "Whole, by detailed balance with an ideal gas, assuming that every collision sticks with no barrier, on 15 sites a nm². It may react sooner. The adsorbate's atoms vibrate harmonically on a rigid slab, with imaginary modes and those under 50 cm⁻¹ raised to that, which understates the entropy of what is loosely bound.", "°C": [200, 300, 400], "rev-vdW-DF2_zero_point_change_on_adsorbing_eV": 0.03, "free_energy_of_adsorption_at_10_Pa_eV": {"rev-vdW-DF2": [-1.36, -1.05, -0.75], "r²SCAN+rVV10": [-1.6, -1.29, -0.99], "optB88-vdW": [-1.38, -1.07, -0.77], "RPBE": [0.05, 0.36, 0.66]}, "log10_rate_constant_per_s": {"rev-vdW-DF2": [-10.7, -5.5, -1.9], "r²SCAN+rVV10": [-13.2, -7.6, -3.7], "optB88-vdW": [-11.0, -5.7, -2.1], "RPBE": [4.3, 6.9, 8.6], "range": [17.5, 14.5, 12.3], "range_without_RPBE": [2.5, 2.1, 1.8]}}, "in_rev-vdW-DF2": {"bonded": "Mo to 3 Mo and 3 Si; F to 1 Mo; F to 1 Si (×3)", "bonds_to_the_slab_Å": {"Mo1–Mo(s)": [2.52, 3.11, 3.11], "Mo1–Si(s)": [2.87, 2.92, 2.93], "F2–Mo(s)": [2.13], "F3–Si(s)": [1.72], "F4–Si(s)": [1.74], "F5–Si(s)": [1.74]}, "own_bonds_Å": {"Mo1–F2": 2.03, "Mo1–F3": 2.21, "Mo1–F4": 2.22, "Mo1–F5": 2.22, "Mo1–F6": 1.88}, "bader_charge_e": -2.17, "bader_charges_e": {"Mo1": 1.55, "F2": -0.65, "F3": -0.84, "F4": -0.83, "F5": -0.83, "F6": -0.57}, "work_function_eV": {"clean": 4.7, "with_it": 5.51}, "d_band_centre_of_the_bonded_atoms_when_clean_eV": -0.36, "largest_move_of_a_slab_atom_Å": 0.14, "wavenumbers_cm-1": "84 112 117 145 156 165 174 193 226 279 280 303 357 455 461 486 505 615", "poses_and_their_eV_above_it_on_the_structures_mesh": [["Mo to 3 Mo and 3 Si; F to 1 Mo; F to 1 Si (×3)", 0.0], ["Mo to 2 Mo and 2 Si; F to 1 Si (×2); F to 1 Mo (×2)", 0.22], ["Mo to 3 Mo and 1 Si; F to 1 Mo (×3); F to 1 Si", 0.69]], "structure_Å": "Mo1 0.00 0.00 1.28; F2 -1.15 -1.63 1.62; F3 1.25 1.77 1.74; F4 -1.93 1.03 1.67; F5 1.61 -1.48 1.67; F6 0.03 0.04 3.17; Mo(s) -0.54 1.34 -1.47; Mo(s) 1.45 -0.07 -1.47; Mo(s) -1.03 -1.46 -0.49; Si(s) 1.50 2.12 0.08; Si(s) 1.47 -2.24 0.10; Si(s) -2.60 0.64 0.10"}, "doubts": ["Some of these results are doubtful; see the notes after them."], "notes_on_the_results": {"doubts": ["In DFT 1 of its 4 starts didn't stay whole, and the lowest of those became MoF4* + F*, so this minimum may be a high and short-lived one, whose energy is no guide to how strongly the face binds it."]}, "run_times": ["a search for a fragment's poses with the learned potential PET-MAD (78 atoms): 1,354 s on 16 vCPUs (AMD EPYC).", "relaxations with a learned potential, and not DFT (78 atoms): 34 s on one shared H100.", "rev-vdW-DF2 relaxation of a slab, 5 runs (72 to 78 atoms): 31 to 220 s each on 16 vCPUs (AMD EPYC).", "rev-vdW-DF2 single point on a slab, with a search for lower electronic states, 3 runs (72 to 78 atoms): 19 to 417 s each on 16 vCPUs (AMD EPYC).", "r²SCAN+rVV10 single point on a slab, with a search for lower electronic states, 2 runs (72 to 78 atoms): 95 to 232 s each on 16 vCPUs (AMD EPYC).", "optB88-vdW single point on a slab, with a search for lower electronic states, 2 runs (72 to 78 atoms): 30 to 75 s each on 16 vCPUs (AMD EPYC).", "RPBE single point on a slab, with a search for lower electronic states, 2 runs (72 to 78 atoms): 39 to 73 s each on 16 vCPUs (AMD EPYC).", "rev-vdW-DF2 force constants of an adsorbate by finite differences in the DFT code (78 atoms): 750 s on 16 vCPUs (AMD EPYC)."]}